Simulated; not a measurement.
{"formula": "Ni3Rh3Zn", "space_group": "R-3", "property": "orbital make-up of the electronic states", "method": {"name": "r²SCAN, with Löwdin's projections of the states", "program": "our DFT code", "known_error": "In our tests on 61 crystals, our DFT code and VASP agreed within 0.05 eV on a centre and 1 point on a share nine times in ten, but another choice of orbitals often changes a share by 10 to 60% of itself, and typically moves a centre by 0.1 eV, or by 0.3 for an early metal's d and 0.7 for a metal's p."}, "notes": ["Our DFT code projects the states on free atoms' orbitals, made orthogonal by Löwdin's method, and our own script averages over energy, so counts and shares are approximate.", "A shell's centre is the mean energy of the middle 80% of its filled states, over all its element's atoms, and its marks are the means around their 10% and 90% points. Its count includes its share of the bonds, so a formally empty shell has one too.", "In our tests against measurement (in arXiv:1505.05245 and arXiv:2007.11150), r²SCAN put the d states of Zn and Cd 1.6 to 3.2 eV too high.", "Energies are from the Fermi level, and states are counted down to −12 eV, or −17 for Zn 3d. A shell may have gaps between its marks, so its centre is a mean and needn't be a level. Weight in a distant band can pull a mark far out, and the centre too.", "Densities of states are of both spins, and are converged to about 5%, except beside narrow peaks and in dips. Those at the Fermi level are averaged over about 0.1 eV, so beside a steep edge they take in its tail.", "The rest of the states lies in shells that aren't named, such as most elements' outer s, or in no orbital, as between the atoms. Most metals' empty p shells aren't projected on, so their neighbours' counts and shares take in part of that weight.", "The remaining notes are on the crystal's structure and ground state.", "r²SCAN can give a metal moments that are too large, or that the real one lacks, and can choose the wrong order."], "structure": {"cell": {"a": 6.875, "c": 12.783}, "sites": [["Ni", "18f", 0.0439, 0.2296, 0.4185], ["Rh", "18f", 0.0447, 0.2455, 0.9166], ["Zn", "6c", 0, 0, 0.2541]], "relaxed_in": "r²SCAN", "starting_structure": "a calculated one from the Alexandria database"}, "values": {"filled_shells": {"Ni 3d": {"electrons_per_atom": 8.8, "centre_eV": -2.2, "lower_mark_eV": -4.1, "upper_mark_eV": -0.7}, "Rh 4d": {"electrons_per_atom": 8.4, "centre_eV": -2.9, "lower_mark_eV": -5.2, "upper_mark_eV": -0.6}, "Zn 3d": {"electrons_per_atom": 10.0, "centre_eV": -7.28, "lower_mark_eV": -7.4, "upper_mark_eV": -6.4}}, "states_at_the_fermi_level_per_eV_per_atom": 0.87, "mean_states_per_eV_per_atom_in_ranges_from_the_fermi_level": {"−1.5 to 0 eV": 1.46, "−0.3 to 0 eV": 0.83, "0 to 0.3 eV": 1.06, "0 to 1.5 eV": 0.68}, "shares_at_the_fermi_level_percent": {"Rh 4d": 50, "Ni 3d": 41, "the rest": 8}, "states_at_the_fermi_level_per_eV_per_atom_of_its_element": {"Ni 3d": 0.84, "Rh 4d": 1.02, "Zn 3d": 0.019}}, "ground_state": {"method": "r²SCAN", "program": "our DFT code", "energy_above_hull_meV_per_atom": 69, "magnetic_order": "ferromagnetic"}, "notes_on_the_results": {"notes": ["Within 1.5 eV of the Fermi level the density of states, per eV and atom and averaged over about 0.1 eV, is highest (1.92) at −0.85 eV. Within 1.5 eV of the Fermi level it is lowest (0.31) at the upper end of that range."]}, "run_times": {"this_property": ["Our DFT code, r²SCAN single point with density of states (14 atoms, 7×7×7 k-mesh, 12×12×12 k-mesh for the density of states, spin-polarised): 51 s on 16 vCPUs (AMD EPYC)."]}}